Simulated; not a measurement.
{"formula": "Ba2Zn3Ga4Sn", "space_group": "P-4m2", "property": "plasma frequency and Fermi velocity", "method": {"name": "r²SCAN", "program": "The DFT code and BoltzTraP2 26.3.1", "known_error": "In our tests on 28 metals, its plasma frequencies missed the measured ones by 13% in the median and were mostly too high, most of all in the magnets Fe and FeSn, at 1.7 and 2.6 times the measured."}, "notes": ["BoltzTraP2 interpolated the bands from 1507 irreducible k-points. The sums over the Fermi surface are at 300 K, without spin–orbit coupling. The plasma frequency is Drude's, unscreened. All electrons are taken to have one mean free path λ, which isn't calculated. Correlations that make electrons heavier are left out."], "values": {"plasma_frequency_eV": 4.46, "rms_fermi_velocity_1e5_m_per_s": 6.59, "resistivity_times_mean_free_path_1e-16_ohm_m2": 17.6, "lowest_plasma_frequency_eV": 2.8, "highest_plasma_frequency_eV": 5.09, "resistivity_times_mean_free_path_along_best_axis_1e-16_ohm_m2": 13.9, "resistivity_times_mean_free_path_along_worst_axis_1e-16_ohm_m2": 37.9}, "structure": {"cell": {"a": 4.53, "c": 11.158}, "sites": [["Ba", "2g", 0, 0.5, 0.257], ["Zn", "1a", 0, 0, 0], ["Zn", "2g", 0, 0.5, 0.6222], ["Ga", "1c", 0.5, 0.5, 0.5], ["Ga", "1d", 0, 0, 0.5], ["Ga", "2g", 0, 0.5, 0.8563], ["Sn", "1b", 0.5, 0.5, 0]], "relaxed_in": "r²SCAN", "starting_structure": "a calculated one from the Alexandria database"}, "ground_state": {"method": "r²SCAN", "program": "dft", "energy_above_hull_meV_per_atom": 64, "magnetic_order": "none"}, "notes_on_the_results": {"notes": ["The plasma frequency is 5.09 eV in the ab plane and 2.80 along c, with a root mean square of 4.46. On their own k-mesh, these sums have 0.40 states per eV and atom at the Fermi level.", "The resistivity times λ is 13.9 × 10⁻¹⁶ Ω m² in the ab plane and 37.9 along c, with a harmonic mean of 17.6."]}, "run_times": {"this_property": ["r²SCAN single point with band energies (10 atoms, 196 k-points, bands at 42 k-points): 24 s on 4 vCPUs (AMD EPYC).", "r²SCAN single point with band energies, 8 runs (10 atoms, 196 k-points): from 13 s (bands at 105 k-points) to 61 s (bands at 1,507 k-points) on 16 vCPUs, summing to 3.7 min.", "BoltzTraP2, band interpolation and Boltzmann transport, 5 runs (10 atoms, 4 bands): from 4 s (42 irreducible k-points) to 16 s (1,507 irreducible k-points) on 4 vCPUs (Intel Xeon), summing to 35 s.", "Together these used 63 vCPU-minutes."]}}